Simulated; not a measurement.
{"formula": "Ag2CuSn", "space_group": "F-43m", "property": "optical response and colour of a metal", "method": {"name": "r²SCAN", "program": "dft", "known_error": "In our tests on 21 metals, its reflectance near 633 nm missed the measured one by 4 percentage points in the median, but by 19 to 28 in copper, TiN and AuAl₂, and in an earlier test by 38 in VN."}, "notes": ["The spectrum is that of independent particles, without local fields or spin–orbit coupling. The free electrons' damping isn't calculated, but taken as 0.1 eV. The transitions between bands are smeared by 0.1 eV, and their lifetimes, which would smooth peaks and dips, are left out.", "A reflectance is a flat surface's at normal incidence, and the colour is that of its mirror reflection in daylight. They and ε are means over polarisations. The film is free-standing and has that mean ε, and the sunlight is AM1.5G. The sphere is far smaller than the wavelength, and a value for a range is a mean over photon energy.", "r²SCAN puts the filled d bands of Ag and Cu too high, so any transitions from them begin too low, in a true metal by some tenths of an eV.", "The lowest plasmon is taken as the first energy at which ε₁ rises through zero with an ε₂ under 2, or under 5 if that zero is sharp. The strongest peak of energy loss can lie far higher. Over 8 eV ε₁ often grazes zero, so the plasmon can be many eV wide, and another zero could have counted. Its energy hasn't been tested against measurement.", "The remaining notes are on the crystal's structure and ground state.", "r²SCAN puts grey tin, the reference for Sn, about 0.1 eV per atom too far below white tin, the metal (against the real difference in Mehl et al., arXiv:2010.07168). So a metal's formation energy can be about 0.1 eV too high for each Sn atom, as our fit to measured intermetallics also finds, with a wide scatter. That changes its energy above the hull only where elemental Sn is a competing phase."], "values": {"unscreened_plasma_energy_of_free_electrons_eV": 7.0, "lowest_plasmon_eV": 11.76, "interband_onset_eV": null, "reflectance_percent": {"450 nm": 63, "550 nm": 63, "633 nm": 60, "650 nm": 58}, "permittivity_at_633_nm": {"ε1": -1.7, "ε2": 28}, "interband_ε2": {"0.5 eV": 28, "0.75 eV": 29, "1 eV": 21, "1.25 eV": 9.2, "1.5 eV": 15, "2 eV": 27, "3 eV": 14, "5 eV": 4.6}, "plasmonic_quality_−ε1/ε2_at_633_nm": 0.06, "colour_CIELAB": {"L*": 83, "a*": -2, "b*": -1, "C*": 2}, "sunlight_absorbed_by_an_opaque_piece_percent": 32, "daylight_through_a_10_nm_film_percent": 17, "absorption_of_a_small_sphere_in_water_um2_per_um3": {"400 to 700 nm": 13, "700 to 1350 nm": 6.1}, "mean_interband_ε2_from_800_to_2500_nm": 20}, "structure": {"cell": {"a": 6.531}, "sites": [["Ag", "4a", 0, 0, 0], ["Ag", "4c", 0.25, 0.25, 0.25], ["Cu", "4b", 0.5, 0.5, 0.5], ["Sn", "4d", 0.75, 0.75, 0.75]], "relaxed_in": "r²SCAN", "starting_structure": "a calculated one from the Open Quantum Materials Database"}, "ground_state": {"method": "r²SCAN", "program": "dft", "energy_above_hull_meV_per_atom": 118, "magnetic_order": "none"}, "notes_on_the_results": {"notes": ["The mean ε₁ first rises through zero at 1.65 eV, but with an ε₂ of 19 that is too damped to count as a plasmon. The lowest zero that is sharp, or has little loss, is the plasmon at 11.76 eV.", "Up to 8 eV, the mean ε₂ of the transitions between bands has local peaks of 35 at 0.6 eV and 27 at 2.0 eV. It is already over 1 at 0.3 eV, the lowest energy that is looked at, so no onset is given. A clear window, in which it stays under 1 just above the plasmon, is looked for only where the plasmon lies under 5 eV.", "Between 0.5 and 5 eV, a small sphere of it in water absorbs with its most prominent peak at 1.41 eV, where its cross-section for each volume is 11 μm² per μm³ and ε is −6.5 + 13i. By 5 eV that cross-section has risen further, to 116. The sphere's plasmon needs ε₁ near −3.5 and a small ε₂."]}, "run_times": {"this_property": ["r²SCAN single point with independent-particle optics (4 atoms, 1,024 k-points, 58 bands, k·p interpolation between the k-points): 27 s on 4 vCPUs (Intel Xeon)."]}}